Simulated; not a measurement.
{"fragment": "Al(dmap)I2", "formula": "AlC5H12NOI2", "abbreviations": {"dmap": "1-dimethylamino-2-propoxide, C5H12NO"}, "face": "θ-CuAl₂(101)", "about": "Part of a network of reactions for the thermal atomic layer deposition of CuAl2 on itself. The slab was cut from the crystal at rev-vdW-DF2's lattice (a = 6.044, c = 4.870 Å), and is 6.3 Å thick, with its lowest 42% of atoms held and Al and Cu outermost. In rev-vdW-DF2 its surface energy is 20% above that of the lowest face that was tried, (001), at chemical potentials midway between those of the film's equilibria with its two neighbouring solids. In rev-vdW-DF2's tests of this slab with Cl, CO and an adatom, a finer k-mesh than the energies' moved an energy of adsorption by up to 0.03 eV (2.5%), a wider cell (where the site was the same) by 0.01 eV (1.1%), and more held layers by 0.11 eV (10.4%), where the percentages are of those energies' mean size. By rev-vdW-DF2's static energies this ending would take up more Al even at the film's Al-poor limit, so a lone fragment here binds to a face that would probably be partly covered. The film is taken to be this form of the crystal, though it may grow in another, or be amorphous.", "method": "Plane-wave PAW DFT. rev-vdW-DF2 made the structures and vibrations, from starts that learned potentials proposed, and r²SCAN+rVV10, optB88-vdW and RPBE are single points on those structures. optB88-vdW is close kin to rev-vdW-DF2, so their agreement shows little, and RPBE has no dispersion, so it binds large fragments too weakly. A star marks what is adsorbed. Each fragment is alone in its cell on a clean face, where a film that grows is crowded and rough. Energies are electronic, with no zero-point energy unless they say so. The slab is Al64Cu32, with its lowest 40 atoms held, in a cell of 1.88 nm² by 25 Å, with a dipole correction. Its k-mesh is 2×2 shifted for structures and 2×2 shifted for energies, which are extrapolated from a Gaussian smearing of 0.2 eV. Each energy had a search for lower electronic states. rev-vdW-DF2's also tested for a magnet, and the other methods have spin only where it found one. Free molecules and solids were relaxed in rev-vdW-DF2 too, in cells and meshes of their own, and each method has one cutoff for them and the slab. Atoms count as bonded within 1.22 times the sum of their covalent radii plus 0.1 Å, and hollows of different stacking aren't told apart. Wavenumbers are with the slab held still, so by the reduced mass the stretch of a bond to one of its atoms is too low, by up to about half where that atom is much the lighter.", "search": "The learned potential PET-MAD relaxed 112 starts, which were made by docking it at random sites. It then tried 96 changes to the lowest. Another learned potential relaxed 144 more starts. DFT relaxed 4 of the proposed structures.", "known_errors": ["Against 9 binding energies of H, O and small molecules on Ru, Rh and Ir, derived from measurements, the mean absolute error was 0.33 eV (29% of the mean size) in rev-vdW-DF2, 0.49 (43%) in r²SCAN+rVV10, 0.33 (29%) in optB88-vdW and 0.29 (25%) in RPBE. In rev-vdW-DF2, all of them were too strong. RPBE's error is mostly that of NH₃ and two alkanes, which it binds too weakly or not at all. In rev-vdW-DF2, 7 differences between them of over 0.2 eV (0.61 on average) were 25% off, and 100% had the right sign. So rev-vdW-DF2 missed our pass mark (0.2 eV and 25%, with differences under 50% off and 85% right in sign). Trends between faces are barely tested. No measured case had a halogen, a precursor or a large ligand, or was on Mo or a compound.", "In all 26 whole reactions that were checked against tabulated enthalpies (of metal halides, carbonyls and RuO₄), all four methods put the way from the gaseous precursor to the film too far uphill, by a mean 1.6 to 1.9 eV a molecule (47% to 57% of the mean size). Their spread doesn't show this error, and how it's shared among the steps is unknown.", "A random 75 early fragments were searched again, about three times as hard and from another seed. In rev-vdW-DF2 that found a state over 0.1 eV lower (3% of a mean formation energy) in 6 of them, by at most 0.8 eV. The larger ones among them had had about 50 to 65 starts on PET-MAD, where later ones have 112."], "first_starts_that_became_something_else_on_PET-MAD": {"Al(dmap)I* + I*": 70, "Al(dmap)* + 2 I*": 8}, "adsorption_energy_eV": {"reaction": "Al(dmap)I2(g) → Al(dmap)I2*", "rev-vdW-DF2": -1.5, "r²SCAN+rVV10": -1.7, "optB88-vdW": -1.61, "RPBE": 0.1, "range": "1.80 eV, 147% of their mean size (0.20 eV without RPBE)", "signs": "differ, but only by RPBE's"}, "formation_energy_eV": {"reaction": "Al(solid) + 5 CH4(g) + H2O(g) + NH3(g) + 2 HI(g) → Al(dmap)I2* + 7.5 H2(g)", "rev-vdW-DF2": -0.71, "r²SCAN+rVV10": -0.58, "optB88-vdW": -1.16, "RPBE": 2.48, "range": "3.64 eV, 295% of their mean size (0.58 eV without RPBE)", "signs": "differ, but only by RPBE's"}, "desorption": {"about": "Whole, by detailed balance with an ideal gas, assuming that every collision sticks with no barrier, on 15 sites a nm². It may react sooner. The adsorbate's atoms vibrate harmonically on a rigid slab, with imaginary modes and those under 50 cm⁻¹ raised to that, which understates the entropy of what is loosely bound.", "°C": [200, 300, 400], "rev-vdW-DF2_zero_point_change_on_adsorbing_eV": -0.01, "free_energy_of_adsorption_at_10_Pa_eV": {"rev-vdW-DF2": [-0.05, 0.25, 0.54], "r²SCAN+rVV10": [-0.25, 0.05, 0.34], "optB88-vdW": [-0.16, 0.14, 0.43]}, "log10_rate_constant_per_s": {"rev-vdW-DF2": [3.1, 5.8, 7.6], "r²SCAN+rVV10": [1.0, 4.0, 6.1], "optB88-vdW": [2.0, 4.8, 6.7], "range": [2.1, 1.8, 1.5]}, "unbound_at_this_structure_or_too_weakly_bound_for_a_rate_in": ["RPBE"]}, "in_rev-vdW-DF2": {"bonded": "Al to 2 Al and 1 Cu; O to 1 Al; N to 1 Al; I to 1 Al", "bonds_to_the_slab_Å": {"Al1–Cu(s)": [2.35], "Al1–Al(s)": [2.96, 3.06], "O8–Al(s)": [1.96], "N12–Al(s)": [2.21], "I22–Al(s)": [2.76]}, "own_bonds_Å": {"C2–C6": 1.52, "Al1–O8": 1.84, "C6–O8": 1.46, "C6–C9": 1.54, "C9–N12": 1.5, "N12–C13": 1.48, "N12–C17": 1.49, "Al1–I21": 2.55, "Al1–I22": 2.81}, "bader_charge_e": -0.52, "bader_charges_e": {"Al1": 1.94, "C2": 0.02, "C6": 0.44, "O8": -1.45, "C9": 0.27, "N12": -1.1, "C13": 0.28, "C17": 0.28, "I21": -0.72, "I22": -0.71}, "work_function_eV": {"clean": 4.58, "with_it": 4.06}, "d_band_centre_of_the_bonded_atoms_when_clean_eV": -3.3, "largest_move_of_a_slab_atom_Å": 0.41, "wavenumbers_cm-1": "20 28 31 51 56 68 90 94 107 134 136 149 197 203 229 246 262 276 301 330 359 396 415 445 474 539 556 805 848 890 908 967 1001 1026 1074 1089 1121 1141 1166 1215 1264 1301 1336 1358 1367 1390 1411 1421 1426 1431 1434 1443 1450 1453 2809 2908 2917 2920 2941 2963 2998 2999 3011 3020 3026 3031", "structure_Å": "Al1 0.00 0.00 1.88; C2 3.01 0.32 3.67; H3 3.83 0.76 4.26; H4 3.29 -0.70 3.39; H5 2.11 0.27 4.31; C6 2.75 1.15 2.43; H7 3.66 1.14 1.80; O8 1.74 0.52 1.60; C9 2.39 2.62 2.71; H10 1.49 2.90 2.14; H11 2.15 2.76 3.78; N12 3.44 3.62 2.34; C13 4.75 3.31 2.97; H14 4.65 3.26 4.07; H15 5.47 4.11 2.71; H16 5.15 2.36 2.59; C17 2.98 4.94 2.85; H18 2.91 4.91 3.95; H19 3.69 5.72 2.54; H20 2.00 5.18 2.42; I21 -1.01 1.08 3.95; I22 0.37 -2.68 2.64; Al(s) 1.97 0.15 -0.32; Cu(s) -0.64 -0.19 -0.37; Al(s) -0.70 2.28 -0.04; Al(s) 3.82 3.87 0.17; Al(s) -0.09 -2.54 -0.08"}, "doubts": ["Some of these results are doubtful; see the notes after them."], "notes_on_the_results": {"doubts": ["In DFT 3 of its 4 starts didn't stay whole, and the lowest of those became Al(dmap)I* + I*, so this minimum may be a high and short-lived one, whose energy is no guide to how strongly the face binds it."]}, "run_times": ["a search for a fragment's poses with the learned potential PET-MAD (118 atoms): 1,127 s on 16 vCPUs (AMD EPYC).", "relaxations with a learned potential, and not DFT (118 atoms): 29 s on one shared H100.", "rev-vdW-DF2 relaxation of a slab, 5 runs (96 to 118 atoms): 142 to 1,485 s each on 16 vCPUs (AMD EPYC, Intel Xeon).", "rev-vdW-DF2 single point on a slab, with a search for lower electronic states, 3 runs (96 to 118 atoms): 40 to 265 s each on 16 vCPUs (AMD EPYC, Intel Xeon).", "r²SCAN+rVV10 single point on a slab, with a search for lower electronic states, 2 runs (96 to 118 atoms): 128 to 136 s each on 16 vCPUs (AMD EPYC, Intel Xeon).", "optB88-vdW single point on a slab, with a search for lower electronic states, 2 runs (96 to 118 atoms): 31 to 100 s each on 16 vCPUs (AMD EPYC, Intel Xeon).", "RPBE single point on a slab, with a search for lower electronic states, 2 runs (96 to 118 atoms): 27 to 50 s each on 16 vCPUs (AMD EPYC).", "rev-vdW-DF2 force constants of an adsorbate by finite differences in the DFT code, 4 runs (118 atoms): 1,201 to 2,356 s each on 16 vCPUs (AMD EPYC, Intel Xeon)."]}